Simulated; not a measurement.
{"formula": "Cu2ZrTe3", "space_group": "C2/m", "property": "effective masses", "method": {"name": "HSE06 with spin–orbit coupling and without phonons, as the bare bands' conductivity masses, averaged over each edge's carriers at 300 K", "program": "dft"}, "notes": ["Coordinates of k are in the reciprocal axes of the conventional cell.", "The remaining notes are on the crystal's structure and ground state.", "r²SCAN+rVV10 puts Cu's and Ag's filled d levels too high, so such a compound's gap is typically 0.6 to 1.1 eV too narrow, and can close."], "caution": "Some of these results are doubtful; see the notes after them.", "values": {"electron_mass_mₑ": 0.62, "electron_mass_in_the_lightest_direction_mₑ": 0.27, "electron_mass_in_the_heaviest_direction_mₑ": 3.4, "electron_density_of_states_mass_mₑ": 1.3, "effective_density_of_conduction_states_at_300_K_per_cm3": 3.5e+19, "hole_mass_mₑ": 0.32, "hole_mass_in_the_lightest_direction_mₑ": 0.16, "hole_mass_in_the_heaviest_direction_mₑ": 0.92, "hole_density_of_states_mass_mₑ": 0.4, "effective_density_of_valence_states_at_300_K_per_cm3": 6.2e+18}, "structure": {"cell": {"a": 20.375, "b": 4.062, "c": 7.289, "beta": 98.83}, "sites": [["Cu", "4i", 0.0487, 0, 0.1482], ["Cu", "4i", 0.2857, 0, 0.576], ["Zr", "4i", 0.3539, 0, 0.9493], ["Te", "4i", 0.079, 0, 0.8171], ["Te", "4i", 0.2499, 0, 0.2204], ["Te", "4i", 0.4154, 0, 0.6372]], "relaxed_in": "r²SCAN+rVV10", "starting_structure": "a calculated one from the Materials Project"}, "ground_state": {"method": "r²SCAN+rVV10", "program": "dft", "energy_above_hull_meV_per_atom": 0, "magnetic_order": "none"}, "notes_on_the_results": {"notes": ["Electrons at 300 K, from the DFT code's levels in HSE06, with spin–orbit coupling. The sums are on a k-mesh of 9,216 points, calculated only where there are carriers. HSE06's levels were found at 444 distinct points, and give a gap of 0.19 eV. The electrons lie in one valley at the zone-boundary point k = (0, 0, 0.5).", "Over all their valleys, the conductivity mass is 0.27 mₑ along b, 1.23 at 12° from the normal to the bc plane and 3.43 at 12° from c, with a harmonic mean of 0.62. The density-of-states mass is 1.26 mₑ, and so the complexity factor is 2.9, which is that mass over the conductivity mass's harmonic mean in all three directions, both unrounded, to the power 3/2. Among the calculated states within 0.1 eV of the edge, the next band lies at least 0.49 eV higher at the same wavevector. At the centre of the edge's valley, the two are 0.76 eV apart.", "By our limits, HSE06 was made self-consistent on a thinned k-mesh here. In our tests such a mesh left light masses up to 7% off where the direct gap was under 0.8 eV.", "The least direct gap is only 0.43 eV. Light masses often go nearly as that gap, and then share HSE06's error in it. Their mean at 300 K can be well above the mass at the edge itself.", "Holes at 300 K, from the DFT code's levels in HSE06, with spin–orbit coupling. The sums are on a k-mesh of 9,936 points, calculated only where there are carriers. HSE06's levels were found at 167 distinct points, and give a gap of 0.19 eV. The holes lie in one valley at Γ.", "Over all their valleys, the conductivity mass is 0.16 mₑ along b, 0.49 at 7° from c and 0.92 at 7° from the normal to the bc plane, with a harmonic mean of 0.32. The density-of-states mass is 0.40 mₑ, and so the complexity factor is 1.4, which is that mass over the conductivity mass's harmonic mean in all three directions, both unrounded, to the power 3/2. Among the calculated states within 0.1 eV of the edge, the next band lies at least 0.34 eV lower at the same wavevector. At the centre of the edge's valley, the two are 0.45 eV apart."], "on_the_method": {"known_error": "We have no test on so narrow a gap, and in our tests on 15 crystals without moments and with gaps over 1 eV, HSE06's electron masses were typically 10% from the measured ones, while holes' are less sure."}}, "run_times": {"this_property": ["HSE06 single point with band energies, 4 runs (12 atoms, 64 k-points): from 53 s (bands at 3 k-points) to 74 s (bands at 11 k-points) on 16 vCPUs (AMD EPYC), summing to 4.3 min.", "HSE06 single point (12 atoms, 64 k-points): 3.3 min on 16 vCPUs (AMD EPYC).", "r²SCAN single point with band energies, 2 runs (12 atoms, 25 k-points, bands at 38 k-points): 23 to 26 s each on 4 vCPUs (AMD EPYC).", "r²SCAN single point with band energies (12 atoms, 25 k-points, bands at 76 k-points): 14 s on 16 vCPUs (AMD EPYC).", "HSE06+SOC single point with band energies, 85 runs (12 atoms, 25 k-points): from 2.2 min to 7.8 min (both of those: bands at 8 k-points) on 32 vCPUs, summing to 4.6 h.", "Together these used 151 vCPU-hours."]}}